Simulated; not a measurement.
{"formula": "Ca2Pd2Cd", "space_group": "Immm", "property": "electric field gradients and quadrupole couplings", "method": {"name": "r²SCAN", "program": "our DFT code", "known_error": "In our tests on 74 crystals, 83 quadrupole couplings of various elements lay typically 10% from the measured ones, and within 25% four times in five, though small ones can be far off."}, "notes": ["The gradients are for atoms at rest. Vzz is the tensor's principal value of largest size. A coupling is the size of eQVzz/h, for the isotope's tabulated quadrupole moment Q (Stone, IAEA, INDC(NDS)-0833, 2021).", "The gradient at Pd is what is left of large parts that cancel. In our repeats of gradients over 0.3 × 10²¹ V/m² that passed our other checks, our DFT code's and VASP's sizes differed by over a quarter at 3 of 36 sites of Pd and 12 of 55 of Pt."], "caution": "Some of these results are doubtful; see the notes after them.", "values": {"sites": {"Ca": {"Vzz_1e21_V_per_m2": -1.89, "asymmetry": 0.89, "Vzz_axis": "along c", "isotope": "43Ca", "quadrupole_coupling_size_MHz": 1.86, "highest_NQR_line_MHz": 0.365}, "Pd": {"Vzz_1e21_V_per_m2": 10.1, "asymmetry": 0.92, "isotope": "105Pd", "quadrupole_coupling_size_MHz": 162, "highest_NQR_line_MHz": 43.4}, "Cd": {"Vzz_1e21_V_per_m2": 15.0, "asymmetry": 0.63}}}, "structure": {"cell": {"a": 4.449, "b": 5.903, "c": 8.621}, "sites": [["Ca", "4i", 0, 0, 0.2985], ["Pd", "4g", 0, 0.2703, 0], ["Cd", "2b", 0, 0.5, 0.5]], "relaxed_in": "r²SCAN", "starting_structure": "a calculated one from the Materials Project"}, "ground_state": {"method": "r²SCAN", "program": "our DFT code", "energy_above_hull_meV_per_atom": 0, "magnetic_order": "none"}, "notes_on_the_results": {"notes": ["At Pd and Cd, a coarser mesh of k-points may change the gradient by up to a quarter, or by 0.04 × 10²¹ V/m² where it is small.", "Where the asymmetry is near 1, Vzz's sign and axis say little."]}, "run_times": {"this_property": ["Our DFT code, r²SCAN single point with electric field gradients (5 atoms, 3,456 k-points): 10 s on 16 vCPUs (AMD EPYC).", "Our DFT code, r²SCAN single point with electric field gradients (5 atoms, 1,728 k-points): 21 s on 4 vCPUs (AMD EPYC).", "Together these used 4.1 vCPU-minutes."]}}